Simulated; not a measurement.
{"formula": "Ag4CuF5", "space_group": "I4/m", "property": "surface energy and work function", "of": {"face": "(1 1 0)", "terminations": ["half a plane of Ag, with F at 0.45 Å beneath it as cut", "half a plane of Ag, with F at 1.30 Å beneath it as cut"]}, "method": {"name": "r²SCAN on a slab", "program": "dft", "known_error": "In our r²SCAN tests on four faces of Fe and Ni, work functions were 0.25 to 1.0 eV too low, and Fe's mean surface energy matched measurement; other magnets' are untested."}, "notes": ["The slab was started in the crystal's magnetic order, and no other was tried at the face.", "The surface stress is rough: in our test on one face of a metal, it went from 0.8 to 1.9 N/m with the mesh and the thickness.", "The moments are sizes, for each element's outermost atoms, however deep those lie. Each is within a sphere whose radius is about 0.4 of its atom's shortest bond, so a change in that bond at the face changes the value by that alone.", "The cut leaves half of one plane on each side, and a face that ends in a whole plane can have very different values.", "The cut breaks 11.2 Ag–Ag (2.81 to 3.06 Å), 6.7 Ag–F (2.38 to 2.44 Å) and 4.5 Cu–F (2.15 Å) bonds per nm², for the two new faces together.", "The slab's two sides differ, so its energy and stress are their means, and any pair of numbers is in the order of the terminations.", "The slab is bare and stoichiometric. A learned potential (PET-OMat) chose its cut and starting positions, from which r²SCAN relaxed it, with its middle held. A reconstruction may have been missed, and no other thickness was tried.", "The remaining notes are on the crystal's structure and ground state.", "Without a U, r²SCAN can turn an insulating oxide or halide with moments into a metal.", "r²SCAN can give a metal moments that are too large, or that the real one lacks, and can choose the wrong order."], "caution": "The crystal's structure or ground state is in some doubt; see the notes after the results.", "values": {"mean_surface_energy_J_per_m2": 0.6, "work_function_eV": [5.2, 5.15], "mean_tensile_surface_stress_averaged_over_directions_N_per_m": 0.2, "outer_atoms_move_out_from_slab_middle_A": [{"Ag": -0.09}, {"Ag": -0.41}], "moment_within_spheres_of_topmost_atoms_μB": [{"Cu": 0.78}, {"Cu": 0.73}], "their_moment_within_spheres_in_the_crystal_μB": [{"Cu": 0.78}, {"Cu": 0.78}]}, "structure": {"cell": {"a": 8.691, "c": 3.724}, "sites": [["Ag", "8h", 0.1421, 0.405, 0], ["Cu", "2a", 0, 0, 0], ["F", "2b", 0, 0, 0.5], ["F", "8h", 0.1338, 0.8049, 0]], "relaxed_in": "r²SCAN", "starting_structure": "a calculated one from the Open Quantum Materials Database", "slab": {"atoms": 40, "thickness_A": 12.6, "surface_cell": {"a": 6.26, "b": 7.45, "gamma": 107.3}}}, "ground_state": {"method": "r²SCAN", "program": "dft", "energy_above_hull_meV_per_atom": 12, "magnetic_order": "antiferromagnetic"}, "notes_on_the_results": {"notes": ["Another cut of this face gives 0.57 J/m², as the mean of its two sides.", "The remaining notes are on the crystal's structure and ground state.", "In its magnetic order, a distortion strains the crystal by up to 2.8% and shifts atoms by up to 0.04 Å, which is averaged out in the structure that is given."]}, "run_times": {"this_property": ["The learned potential PET-OMat, first guess at the structure, which DFT may not use (20 atoms): 11 s on 4 vCPUs (AMD EPYC).", "The learned potential PET-OMat, screening and relaxations of candidate slabs, 3 runs (at most 96 atoms): from 2.0 min (1 face) to 12 min (10 faces) on 16 vCPUs (AMD EPYC), summing to 20 min.", "r²SCAN relaxation in a fixed cell, 4 runs (spin-polarised, cell with vacuum): from 2.2 min (60 atoms, 20 k-points, 7 steps) to 4.3 min (40 atoms, 30 k-points, 6 steps) on 16 vCPUs (AMD EPYC), summing to 13 min.", "r²SCAN single point, 7 runs (spin-polarised): from 99 s (20 atoms, 768 k-points) to 4.7 min (40 atoms, 72 k-points, cell with vacuum) on 16 vCPUs (AMD EPYC), summing to 23 min.", "Together these used 15 vCPU-hours.", "These runs were for 4 cuts of its faces together."]}}